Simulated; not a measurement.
{"step": "AlHI2* → AlI2* + H*", "face": "θ-CuAl₂(001)", "about": "Part of a network of reactions for the thermal atomic layer deposition of CuAl2 on itself. The slab was cut from the crystal at rev-vdW-DF2's lattice (a = 6.044, c = 4.870 Å), and is 7.1 Å thick, with its lowest 55% of atoms held and Al outermost. In rev-vdW-DF2 it had the lowest surface energy of 29 endings of 9 low-index faces that aren't polar, each in its smallest cell, at chemical potentials midway between those of the film's equilibria with its two neighbouring solids. In rev-vdW-DF2's tests of this slab with Cl, CO and an adatom, a finer k-mesh than the energies' moved an energy of adsorption by up to 0.07 eV (5.8%), a wider cell (where the site was the same) by 0.02 eV (1.8%), and more held layers by 0.10 eV (8.0%), where the percentages are of those energies' mean size. The film is taken to be this form of the crystal, though it may grow in another, or be amorphous.", "method": "Plane-wave PAW DFT in our DFT code. rev-vdW-DF2 made the structures and vibrations, from starts that learned potentials proposed, and r²SCAN+rVV10, optB88-vdW and RPBE are single points on those structures. optB88-vdW is close kin to rev-vdW-DF2, so their agreement shows little, and RPBE has no dispersion, so it binds large fragments too weakly. A star marks what is adsorbed. Each fragment is alone in its cell on a clean face, where a film that grows is crowded and rough. Energies are electronic, with no zero-point energy unless they say so. The slab is Al64Cu24, with its lowest 48 atoms held, in a cell of 1.46 nm² by 25 Å, with a dipole correction. Its k-mesh is 3×3 for structures and 3×3 for energies, which are extrapolated from a Gaussian smearing of 0.2 eV. Each energy had a search for lower electronic states. rev-vdW-DF2's also tested for a magnet, and the other methods have spin only where it found one. Wavenumbers are with the slab held still, so by the reduced mass the stretch of a bond to one of its atoms is too low, by up to about half where that atom is much the lighter. Reactants and products are each at their lowest found, and apart, from runs that aren't among those timed here. Free molecules and solids were relaxed in rev-vdW-DF2 too, in cells and meshes of their own, and each method has one cutoff for them and the slab. Atoms count as bonded within 1.22 times the sum of their covalent radii plus 0.1 Å, and hollows of different stacking aren't told apart.", "search": "The learned potential PET-MAD began 18 scans and 40 guesses with the bonds half made, and refined the lowest, which it also tried at 24 other places. Another learned potential climbed from 32 copies of the lowest tops. DFT tried 3 of the lowest paths, and a lower one may exist. Moves between sites and conformers are taken to be faster than the step. One calculator jumped between all these structures, which is the likely cause of any warning on its trajectory's energy.", "known_errors": ["Against 15 barriers of small molecules on Ru, Rh, Ir and NiAl, derived from measurements (three are those of functionals that match molecular beams, one of them RPBE), the mean absolute error was 0.41 eV (46% of the mean size) in rev-vdW-DF2, 0.50 (55%) in r²SCAN+rVV10, 0.35 (39%) in optB88-vdW and 0.16 (18%) in RPBE. On average rev-vdW-DF2 put the 7 from the gas 0.56 eV (77%) too low, the 5 splittings on the surface 0.29 eV (31%) too low and the 3 recombinations 0.28 eV (22%) too high. In rev-vdW-DF2, 29 differences between them of over 0.2 eV (0.87 on average) were 58% off, and 86% had the right sign. So rev-vdW-DF2 missed our pass mark (0.2 eV and 25%, with differences under 50% off and 85% right in sign). RPBE met it. Trends between faces are barely tested. No measured case had a halogen, a precursor or a large ligand, or was on Mo or a silicide.", "In all 26 whole reactions that were checked against tabulated enthalpies (of metal halides, carbonyls and RuO₄), all four methods put the way from the gaseous precursor to the film too far uphill, by a mean 1.6 to 1.9 eV a molecule (47% to 57% of the mean size). Their spread doesn't show this error, and how it's shared among the steps is unknown.", "A random 162 steps were searched again on PET-MAD alone, about three times as hard and from another seed. In rev-vdW-DF2 its top was over 0.1 eV lower (about 14% of a typical barrier) in 24, and that much higher in 11. Only 10 of the lower ones were converged saddles that lead to the products, and those were at most 0.5 eV lower.", "As a test of the program alone, VASP made r²SCAN+rVV10 single points on the same structures for 1099 steps of smaller fragments without spin. Its barriers differed from our DFT code's by a mean 0.004 eV (0.6% of their mean size), and by at most 0.03."], "outcome": "The top is a saddle that was converged on DFT's forces, with a negative curvature along its mode. DFT relaxations from its two sides gave the structures before and after it. Those could stop at 0.05 eV/Å, so either may be a shelf and no true minimum.", "top_above_the_reactants_eV": {"rev-vdW-DF2": 0.5, "r²SCAN+rVV10": 0.68, "optB88-vdW": 0.48, "RPBE": 0.43, "range": "0.25 eV, 48% of their mean size (0.20 eV without RPBE)"}, "top_above_the_free_molecule_eV": {"rev-vdW-DF2": -1.53, "r²SCAN+rVV10": -1.49, "optB88-vdW": -1.58, "RPBE": -0.83, "range": "0.75 eV, 55% of their mean size (0.09 eV without RPBE)", "signs": "agree"}, "reaction_energy_eV": {"rev-vdW-DF2": 0.06, "r²SCAN+rVV10": 0.2, "optB88-vdW": -0.02, "RPBE": 0.04, "range": "0.22 eV, of values near zero (0.22 eV without RPBE)", "signs": "too near zero to tell"}, "rates": {"about": "By transition-state theory, at kT/h over the highest in free energy of the top and the two sides, with no tunnelling, diffusion or count of equivalent paths. Where two fragments meet, a constant is per site, and is to be multiplied by both coverages. The adsorbate's atoms vibrate harmonically on a rigid slab, with imaginary modes and those under 50 cm⁻¹ raised to that, which understates the entropy of what is loosely bound.", "°C": [200, 300, 400], "forward": {"rev-vdW-DF2_zero_point_change_to_the_top_eV": -0.06, "rev-vdW-DF2_prefactor_over_the_top_at_300_°C_per_s": "6.6e+12", "log10_rate_constant_per_s": {"rev-vdW-DF2": [8.1, 8.9, 9.5], "r²SCAN+rVV10": [6.1, 7.3, 8.2], "optB88-vdW": [8.2, 9.1, 9.7], "RPBE": [8.8, 9.5, 10.0], "range": [2.7, 2.2, 1.8], "range_without_RPBE": [2.1, 1.8, 1.5]}}, "backward": {"rev-vdW-DF2_zero_point_change_to_the_top_eV": -0.02, "rev-vdW-DF2_prefactor_over_the_top_at_300_°C_per_s": "4.3e+12", "log10_rate_constant_per_s": {"rev-vdW-DF2": [8.2, 9.0, 9.5], "r²SCAN+rVV10": [7.7, 8.6, 9.2], "optB88-vdW": [7.5, 8.4, 9.0], "RPBE": [8.7, 9.4, 9.9], "range": [1.2, 1.0, 0.9], "range_without_RPBE": [0.7, 0.6, 0.5]}}, "from_the_gas": {"about": "Of an ideal gas that is trapped at every collision, and then either leaves or takes this step, on 15 sites a nm².", "collisions_per_site_and_s_at_10_Pa": [4800.0, 4400.0, 4000.0], "log10_chance_per_collision": {"rev-vdW-DF2": [0.0, 0.0, 0.0], "r²SCAN+rVV10": [0.0, 0.0, 0.0], "optB88-vdW": [0.0, 0.0, 0.0], "RPBE": [0.0, 0.0, 0.0], "range": [0.0, 0.0, 0.0], "range_without_RPBE": [0.0, 0.0, 0.0]}}}, "in_rev-vdW-DF2": {"apart": {"AlHI2*": "Al to 2 Al; H to 1 Al; I to 1 Al (×2)", "AlI2*": "Al to 2 Al; I to 1 Al (×2)", "H*": "H to 1 Al"}, "along_the_path": {"before": {"eV_against_the_top_on_the_structures_mesh": -0.46, "parting_Al1–H2_Å": 1.7, "bonded": "Al to 3 Al; H to 1 Al; I to 1 Al"}, "top": {"eV_against_the_top_on_the_structures_mesh": 0.0, "parting_Al1–H2_Å": 2.24, "bonded": "Al to 3 Al; H to 1 Al; I to 1 Al"}, "after": {"eV_against_the_top_on_the_structures_mesh": -0.22, "parting_Al1–H2_Å": 3.52, "bonded": "Al to 3 Al; H to 1 Al; I to 1 Al"}}, "at_the_top": {"bonds_to_the_slab_Å": {"Al1–Al(s)": [2.63, 2.81, 2.81], "H2–Al(s)": [1.68], "I3–Al(s)": [3.02]}, "own_bonds_Å": {"Al1–I3": 2.63, "Al1–I4": 2.53}, "bader_charge_e": -1.09, "bader_charges_e": {"Al1": 1.01, "H2": -0.72, "I3": -0.69, "I4": -0.69}, "work_function_eV": {"clean": 4.06, "with_it": 4.57}, "largest_move_of_a_slab_atom_Å": 0.56, "wavenumbers_cm-1": "127i 18 22 34 45 48 98 280 350 401 556 1415", "structure_Å": "Al1 0.00 0.00 2.18; H2 -1.48 1.65 1.87; I3 1.53 1.97 3.02; I4 -1.48 -1.27 3.80; Al(s) -1.01 -0.47 -0.20; Al(s) 1.01 1.56 0.07; Al(s) 1.69 -1.39 0.42; Al(s) -1.98 2.28 0.40"}}, "notes": ["No barrier was sought between the gas and its adsorbed state."], "run_times": ["a search for a fragment's poses with the learned potential PET-MAD (92 atoms): 403 s on 16 vCPUs (AMD EPYC).", "a search for a step's saddles with the learned potential PET-MAD (92 atoms): 911 s on 16 vCPUs (AMD EPYC).", "rev-vdW-DF2 search for a saddle and its ends in our DFT code, with the learned potential PET-MAD choosing the steps (92 atoms): 1,190 s on 16 vCPUs (AMD EPYC).", "rev-vdW-DF2 relaxation of a slab in our DFT code (88 atoms): 45 s on 16 vCPUs (AMD EPYC).", "rev-vdW-DF2 single point on a slab in our DFT code, with a search for lower electronic states, 3 runs (88 to 92 atoms): 29 to 287 s each on 16 vCPUs (AMD EPYC).", "r²SCAN+rVV10 single point on a slab in our DFT code, with a search for lower electronic states, 2 runs (88 to 92 atoms): 112 to 256 s each on 16 vCPUs (AMD EPYC).", "optB88-vdW single point on a slab in our DFT code, with a search for lower electronic states, 2 runs (88 to 92 atoms): 32 to 65 s each on 16 vCPUs (AMD EPYC).", "RPBE single point on a slab in our DFT code, with a search for lower electronic states, 2 runs (88 to 92 atoms): 34 to 42 s each on 16 vCPUs (AMD EPYC).", "searches for saddles and their ends with a learned potential, and not DFT (92 atoms): 33 s on one shared H100.", "rev-vdW-DF2 force constants of an adsorbate by finite differences in our DFT code (92 atoms): 660 s on 16 vCPUs (AMD EPYC)."]}